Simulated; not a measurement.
{"formula": "BaCuP2O7", "space_group": "P-1", "property": "core-level shift in X-ray photoemission", "of": {"line": "O 1s", "reference": "IrO₂, in space group 136"}, "method": {"name": "r²SCAN without spin–orbit coupling, with a core electron taken out of one atom in a supercell of 88 atoms, and the valence electrons relaxed (ΔSCF). Our own script subtracts the reference crystal's result", "program": "VASP 6.6.1, with our DFT code and pydefect 0.10.1 for a charged supercell's images", "known_error": "Our only tests on magnets were ten lines of Fe, Co, Ni, NiO, Co₃Sn₂S₂, CuBi₂O₄ and VN (to which r²SCAN gives moments), of which divalent Cu's lay 1.5 eV below the measured one, and the others from 0.7 below to 0.4 above, while in ionic oxides without moments most lines were about 1 eV too high."}, "notes": ["The spins were started in the crystal's antiferromagnetic order. The reference, IrO₂, is calculated with no moments allowed, so any shift includes what the moments themselves do.", "The hole leaves the supercell charged. The screening part includes a correction of +0.60 eV for its periodic images, with the electrons' permittivity of 2.9 to 3.6 that our DFT code gives in PBEsol+U.", "Counted from the valence band's top, as the known error's measurements of such crystals are too, a shift tells as much of that top as of the atom's charge. Counted from the Fermi level, as most spectra are, the line would lie higher by up to that top's real distance from the conduction band. The top is r²SCAN's, whose error differs between kinds of state, so a small shift between two crystals with unlike tops may be the functional's.", "The sites of O are numbered as the structure lists them, and a value without a site is the mean over its atoms.", "A positive shift is a higher binding energy than the reference's. The initial-state part is from the level's depth in the ground state, and the screening part is positive where the hole is screened less well than in the reference. Satellites, vibrations and surfaces are left out.", "The level's depth is from the crystal's own cell, and the screening part from two runs of the supercell with the same settings, with the hole and without. There the hole's atom is a species of its own, and the others may have softer PAW files.", "The reference was calculated at its measured structure.", "The remaining notes are on the crystal's structure and ground state.", "r²SCAN can choose the wrong magnetic order, or give one to a crystal that really has none."], "caution": "The crystal's structure or ground state is in some doubt; see the notes after the results.", "values": {"binding_energy_from_the_valence_band_top_eV": 529.82, "binding_energy_shift_eV": -0.18, "initial_state_part_eV": -2.76, "screening_part_eV": 2.58, "binding_energy_from_the_valence_band_top_by_site_eV": {"O1": 529.85, "O2": 529.72, "O3": 529.12, "O4": 531.2, "O5": 529.47, "O6": 529.72, "O7": 529.66}, "binding_energy_shift_by_site_eV": {"O1": -0.15, "O2": -0.28, "O3": -0.88, "O4": 1.2, "O5": -0.53, "O6": -0.28, "O7": -0.34}, "initial_state_part_by_site_eV": {"O1": -2.64, "O2": -2.68, "O3": -3.55, "O4": -1.65, "O5": -3.18, "O6": -2.76, "O7": -2.85}, "screening_part_by_site_eV": {"O1": 2.49, "O2": 2.4, "O3": 2.67, "O4": 2.85, "O5": 2.65, "O6": 2.48, "O7": 2.51}, "counted_from": "the valence band's top", "reference_counted_from": "the Fermi level"}, "structure": {"cell": {"a": 5.225, "b": 7.424, "c": 7.598, "alpha": 103.07, "beta": 91.39, "gamma": 95.76}, "sites": [["Ba", "2i", 0.1943, 0.2764, 0.4267], ["Cu", "2i", 0.18, 0.1441, 0.9017], ["P", "2i", 0.2886, 0.6885, 0.902], ["P", "2i", 0.3108, 0.7662, 0.283], ["O", "2i", 0.0874, 0.888, 0.295], ["O", "2i", 0.0911, 0.8326, 0.9163], ["O", "2i", 0.2183, 0.5234, 0.75], ["O", "2i", 0.274, 0.6205, 0.0898], ["O", "2i", 0.2986, 0.6563, 0.4275], ["O", "2i", 0.4279, 0.1189, 0.711], ["O", "2i", 0.4365, 0.2191, 0.1012]], "relaxed_in": "r²SCAN", "starting_structure": "a measured one from the Crystallography Open Database"}, "ground_state": {"method": "r²SCAN", "program": "our DFT code", "energy_above_hull_meV_per_atom": 0, "magnetic_order": "antiferromagnetic"}, "notes_on_the_results": {"notes": ["The remaining notes are on the crystal's structure and ground state.", "Without a U, the gap in r²SCAN of a compound with moments on an open d shell can be several times too narrow."]}, "run_times": {"this_property": ["Our DFT code, PBEsol+U DFPT permittivity and Born charges with their ground state (44 atoms, 36 k-points, further k-points of its own for the field's response, spin-polarised): 2.9 min on 16 vCPUs (AMD EPYC).", "pydefect, image-charge correction: 1 s on 4 vCPUs (Intel Xeon).", "Its runs, timed or not, include those on its reference."]}}